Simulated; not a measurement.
{"formula": "NiPdGaAl", "space_group": "P4mm", "property": "Bader charges", "method": {"name": "r²SCAN, with Bader's analysis of the density", "program": "our DFT code", "known_error": "In our tests on over 100 crystals, our DFT code's and VASP's mean charges of an element differed by 0.01 e in the median, and by about 0.3 e at most, in perchlorates, where our DFT code's match a calculation with all the electrons."}, "notes": ["A Bader charge is not an oxidation state: in a salt it's usually smaller, and in an alloy it also counts how the atoms share the space.", "Our own script averages the atoms' charges, and gives any maximum of the density on a bond between two like atoms of a non-metal or metalloid to those atoms.", "Electrons between the atoms, as in an electride, count as an atom's unless the density has a maximum there."], "structure": {"cell": {"a": 2.945, "c": 6.029}, "sites": [["Ni", "1a", 0, 0, 0], ["Pd", "1a", 0, 0, 0.4948], ["Ga", "1b", 0.5, 0.5, 0.7732], ["Al", "1b", 0.5, 0.5, 0.2305]], "relaxed_in": "r²SCAN", "starting_structure": "a calculated one from the Alexandria database"}, "values": {"mean_charges_e": {"Ni": -1.07, "Pd": -1.16, "Ga": 0.37, "Al": 1.86}, "mean_basin_volumes_Å3": {"Ni": 15.1, "Pd": 18.8, "Ga": 12.3, "Al": 6.2}}, "ground_state": {"method": "r²SCAN", "program": "our DFT code", "energy_above_hull_meV_per_atom": 50, "magnetic_order": "none"}, "run_times": {"this_property": ["Our DFT code, r²SCAN single point with Bader charges (4 atoms, 3,872 k-points): 28 s on 4 vCPUs (AMD EPYC)."]}}